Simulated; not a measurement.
{"formula": "Ag8BiTe6", "space_group": "R-3", "property": "plasma frequency and Fermi velocity", "method": {"name": "r²SCAN+rVV10", "program": "The DFT code and BoltzTraP2 26.3.1", "known_error": "In our tests on 28 metals, its plasma frequencies missed the measured ones by 13% in the median and were mostly too high, most of all in the magnets Fe and FeSn, at 1.7 and 2.6 times the measured."}, "notes": ["BoltzTraP2 interpolated the bands from 825 irreducible k-points. The sums over the Fermi surface are at 300 K, without spin–orbit coupling. The plasma frequency is Drude's, unscreened. All electrons are taken to have one mean free path λ, which isn't calculated. Correlations that make electrons heavier are left out."], "values": {"plasma_frequency_eV": 1.82, "rms_fermi_velocity_1e5_m_per_s": 2.65, "resistivity_times_mean_free_path_1e-16_ohm_m2": 41.7, "lowest_plasma_frequency_eV": 1.04, "highest_plasma_frequency_eV": 2.11, "resistivity_times_mean_free_path_along_best_axis_1e-16_ohm_m2": 32.2, "resistivity_times_mean_free_path_along_worst_axis_1e-16_ohm_m2": 102}, "structure": {"cell": {"a": 7.585, "c": 23.131}, "sites": [["Ag", "6c", 0, 0, 0.4325], ["Ag", "18f", 0.0318, 0.259, 0.1405], ["Bi", "3a", 0, 0, 0], ["Te", "18f", 0.0012, 0.7054, 0.7378]], "relaxed_in": "r²SCAN+rVV10", "starting_structure": "a calculated one from the Alexandria database"}, "ground_state": {"method": "r²SCAN+rVV10", "program": "dft", "energy_above_hull_meV_per_atom": 39, "magnetic_order": "none"}, "notes_on_the_results": {"notes": ["The plasma frequency is 2.11 eV in the ab plane and 1.04 along c, with a root mean square of 1.82. On their own k-mesh, these sums have 0.46 states per eV and atom at the Fermi level.", "The resistivity times λ is 32.2 × 10⁻¹⁶ Ω m² in the ab plane and 102 along c, with a harmonic mean of 41.7.", "The remaining notes are on the crystal's structure and ground state.", "The ground state's Fermi level lies about 0.2 eV below a gap of about 0.9 eV, with 1 hole between them for every 15 atoms."]}, "run_times": {"this_property": ["r²SCAN+rVV10 single point with band energies, 7 runs (15 atoms, 128 k-points): from 13 s (bands at 36 k-points) to 84 s (bands at 825 k-points) on 16 vCPUs, summing to 5.8 min.", "BoltzTraP2, band interpolation and Boltzmann transport, 4 runs (15 atoms, 5 bands): from 4 s (36 irreducible k-points) to 6 s (825 irreducible k-points) on 4 vCPUs (AMD EPYC), summing to 18 s.", "Together these used 94 vCPU-minutes."]}}